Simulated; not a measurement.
{"formula": "ScCrPd6", "space_group": "P4/mmm", "property": "surface energy and work function", "of": {"face": "(0 0 1)", "terminations": ["CrPd, with 2 Pd at 1.95 Å beneath it as cut", "2 Pd, with ScPd at 2.01 Å beneath it as cut"]}, "method": {"name": "r²SCAN on a slab", "program": "dft", "known_error": "In our r²SCAN tests on four faces of Fe and Ni, work functions were 0.25 to 1.0 eV too low, and Fe's mean surface energy matched measurement; other magnets' are untested."}, "notes": ["The slab was started in the crystal's magnetic order, and no other was tried at the face.", "The surface stress is rough: in our test on one face of a metal, it went from 0.8 to 1.9 N/m with the mesh and the thickness.", "The moments are sizes, for each element's outermost atoms, however deep those lie. Each is within a sphere whose radius is about 0.4 of its atom's shortest bond, so a change in that bond at the face changes the value by that alone.", "The cut breaks 25.9 Cr–Pd (2.77 Å) and 25.9 Pd–Pd (2.77 Å) bonds per nm², for the two new faces together.", "The slab's two sides differ, so its energy and stress are their means, and any pair of numbers is in the order of the terminations.", "The slab is bare and stoichiometric. A learned potential (PET-OMat) chose its cut and starting positions, from which r²SCAN relaxed it, with its middle held. A reconstruction may have been missed, and no other thickness was tried.", "The remaining notes are on the crystal's structure and ground state.", "r²SCAN puts the magnetic metals Cr, Fe and Co too low in energy beside many of their compounds, so one that has been made can seem unstable, most of all where that element is among its competing phases.", "r²SCAN can give a metal moments that are too large, or that the real one lacks, and can choose the wrong order."], "structure": {"cell": {"a": 3.929, "c": 7.911}, "sites": [["Sc", "1a", 0, 0, 0], ["Cr", "1b", 0, 0, 0.5], ["Pd", "1c", 0.5, 0.5, 0], ["Pd", "1d", 0.5, 0.5, 0.5], ["Pd", "4i", 0, 0.5, 0.254]], "relaxed_in": "r²SCAN", "starting_structure": "a calculated one from the Alexandria database", "slab": {"atoms": 32, "thickness_A": 15.8, "surface_cell": {"a": 5.56, "b": 5.56, "gamma": 90.0}}}, "values": {"mean_surface_energy_J_per_m2": 1.63, "work_function_eV": [4.7, 4.79], "mean_tensile_surface_stress_averaged_over_directions_N_per_m": 1.6, "outer_atoms_move_out_from_slab_middle_A": [{"Cr": -0.04, "Pd": -0.03}, {"Pd": -0.05}], "moment_within_spheres_of_topmost_atoms_μB": [{"Cr": 3.76}, {"Cr": 3.48}], "their_moment_within_spheres_in_the_crystal_μB": [{"Cr": 3.48}, {"Cr": 3.48}]}, "ground_state": {"method": "r²SCAN", "program": "dft", "energy_above_hull_meV_per_atom": 14, "magnetic_order": "antiferromagnetic"}, "run_times": {"this_property": ["The learned potential PET-OMat, first guess at the structure, which DFT may not use (16 atoms): 7 s on 4 vCPUs (Intel Xeon).", "The learned potential PET-OMat, screening and relaxations of candidate slabs, 3 runs (at most 96 atoms): from 23 s (1 face) to 2.1 min (12 faces) on 16 vCPUs, summing to 3.0 min.", "r²SCAN relaxation in a fixed cell, 3 runs (spin-polarised, cell with vacuum, 4 steps): from 1.8 min (32 atoms, 49 k-points) to 6.8 min (80 atoms, 14 k-points) on 16 vCPUs (Intel Xeon), summing to 12 min.", "r²SCAN single point, 6 runs (spin-polarised): from 58 s (16 atoms, 833 k-points) to 9.7 min (16 atoms, 870 k-points) on 16 vCPUs, summing to 25 min.", "Together these used 11 vCPU-hours.", "These runs were for 3 cuts of its faces together."]}}